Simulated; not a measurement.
{"formula": "ZrTa2Ru2", "space_group": "Cmcm", "property": "Bader charges", "method": {"name": "r²SCAN, with Bader's analysis of the density", "program": "our DFT code", "known_error": "In our tests on over 100 crystals, our DFT code's and VASP's mean charges of an element differed by 0.01 e in the median, and by about 0.3 e at most, in perchlorates, where our DFT code's match a calculation with all the electrons."}, "notes": ["Sites are numbered by element in the order of the structure's list, and are given only where an element's atoms differ by 0.05 e or more.", "A Bader charge is not an oxidation state: in a salt it's usually smaller, and in an alloy it also counts how the atoms share the space.", "Our own script averages the atoms' charges, and gives any maximum of the density on a bond between two like atoms of a non-metal or metalloid to those atoms.", "Electrons between the atoms, as in an electride, count as an atom's unless the density has a maximum there.", "The values leave out spin–orbit coupling."], "values": {"mean_charges_e": {"Zr": 1.46, "Ta": 0.66, "Ru": -1.39}, "charges_of_unlike_sites_e": {"Ta1": 0.15, "Ta2": 1.16, "Ru1": -1.48, "Ru2": -1.29}, "mean_basin_volumes_Å3": {"Zr": 13.0, "Ta": 15.8, "Ru": 19.7}}, "structure": {"cell": {"a": 3.235, "b": 23.003, "c": 4.519}, "sites": [["Zr", "4c", 0, 0.1454, 0.25], ["Ta", "4c", 0, 0.7542, 0.25], ["Ta", "4c", 0, 0.9533, 0.25], ["Ru", "4c", 0, 0.3543, 0.25], ["Ru", "4c", 0, 0.5462, 0.25]], "relaxed_in": "r²SCAN", "starting_structure": "a calculated one from the Alexandria database"}, "ground_state": {"method": "r²SCAN", "program": "our DFT code", "energy_above_hull_meV_per_atom": 92, "magnetic_order": "none"}, "run_times": {"this_property": ["Our DFT code, r²SCAN single point with Bader charges (10 atoms, 540 k-points): 88 s on 4 vCPUs (Intel Xeon)."]}}